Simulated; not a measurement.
{"formula": "C7H4Ag2O6S", "space_group": "P-1", "property": "band gap", "method": {"name": "HSE06, without phonons or spin–orbit coupling, but for the values that name the coupling", "program": "dft"}, "notes": ["HSE06's band edges were sought on its k-mesh, at points where the ground state's bands lie at or near their edges, and where its own levels pointed to a narrower gap. So a place that symmetry doesn't fix is usually taken from those bands, and is only rough.", "Coordinates of k are in the reciprocal axes of the conventional cell."], "structure": {"cell": {"a": 6.888, "b": 7.39, "c": 9.668, "alpha": 70.23, "beta": 83.82, "gamma": 70.01}, "sites": [["Ag", "2i", 0.0412, 0.2449, 0.4403], ["Ag", "2i", 0.4176, 0.917, 0.426], ["H", "2i", 0.1409, 0.127, 0.2115], ["H", "2i", 0.2598, 0.3778, 0.7226], ["H", "2i", 0.3065, 0.2347, 0.9733], ["H", "2i", 0.4312, 0.7063, 0.0093], ["C", "2i", 0.0315, 0.328, 0.8467], ["C", "2i", 0.049, 0.1919, 0.1111], ["C", "2i", 0.1437, 0.2518, 0.9776], ["C", "2i", 0.1585, 0.7958, 0.8822], ["C", "2i", 0.1787, 0.6536, 0.1468], ["C", "2i", 0.2609, 0.8776, 0.743], ["C", "2i", 0.2707, 0.7165, 0.0128], ["O", "2i", 0.1167, 0.3821, 0.7135], ["O", "2i", 0.1844, 0.8995, 0.6212], ["O", "2i", 0.2244, 0.7381, 0.3768], ["O", "2i", 0.3068, 0.3808, 0.4054], ["O", "2i", 0.4169, 0.9234, 0.7541], ["O", "2i", 0.4674, 0.4338, 0.7371], ["S", "2i", 0.3218, 0.5775, 0.3091]], "relaxed_in": "r²SCAN+rVV10", "starting_structure": "a measured one from the Crystallography Open Database"}, "values": {"band_gap_eV": 4.11, "gap_type": "indirect", "valence_top_at": "zone-boundary point k = (0.5, 0, 0)", "conduction_bottom_at": "near k = (0.15, 0.31, 0.61)", "least_direct_gap_eV": 4.14, "least_direct_gap_at": "Γ", "band_gap_with_spin_orbit_eV": 4.09}, "ground_state": {"method": "r²SCAN+rVV10", "program": "dft", "energy_above_hull_meV_per_atom": 236, "band_gap_eV": 3.01, "magnetic_order": "none"}, "notes_on_the_results": {"notes": ["The gap with spin–orbit coupling is HSE06's, less the 0.02 eV that the coupling takes from the gap in r²SCAN on this structure."], "on_the_method": {"known_error": "In our tests on crystals other than halides to which it gave 4 to 6 eV, HSE06 missed 14 measured band gaps by 0.4 eV on average, nearly always too narrow, and 28 edges of absorption by as much, either way."}}, "run_times": {"this_property": ["HSE06 single point with band energies (40 atoms, 18 k-points, bands at 8 k-points): 61 s on 16 vCPUs (AMD EPYC).", "r²SCAN single point, 2 runs (40 atoms): 11 s (24 k-points) and 28 s (100 k-points) on 16 vCPUs (AMD EPYC).", "r²SCAN single point with band energies, 2 runs (40 atoms, 24 k-points): 16 s (bands at 44 k-points) and 31 s (bands at 114 k-points) on 16 vCPUs (AMD EPYC).", "r²SCAN+SOC single point with band energies (40 atoms, 24 k-points, with a search for the band edges over many further k-points): 37 s on 16 vCPUs (AMD EPYC).", "Together these used 49 vCPU-minutes.", "Of these, the runs added for a study of the band edges with spin–orbit coupling (methods run: r²SCAN, r²SCAN+SOC) used 33 vCPU-minutes.", "A calculation may also rest on runs that weren't added for it."]}}